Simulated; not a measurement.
{"formula": "Mo3Sb7", "space_group": "Im-3m", "property": "Raman spectrum", "method": {"name": "harmonic modes at Γ, from force constants by perturbation theory in r²SCAN", "program": "The DFT code, with our own scripts for the modes and their symmetries", "known_error": "In our tests on 8 metals, half of 23 measured Raman lines were met within 2.1%, but three were 13 to 15% off."}, "notes": ["Only a few kinds of bond are examined in naming a mode's motion, so it may also stretch others.", "The lines' areas aren't calculated.", "The k-points can move a metal's low modes far: in our tests a denser mesh raised one by half in one metal, and made a large imaginary one real in another.", "The values leave out spin–orbit coupling."], "caution": "Some of these results are doubtful; see the notes after them.", "values": {"lines_allowed_by_symmetry": 9, "strongest_line_cm-1": null, "strongest_line_percent_of_area": null, "strongest_line_efficiency_1e-9_per_cm_per_sr": null, "total_efficiency_1e-9_per_cm_per_sr": null, "lines": [{"frequency_cm-1": 62, "symmetry": "Eg", "kinetic_energy_and_motion": "Sb 76%, Mo 24%; stretches Sb–Sb"}, {"frequency_cm-1": 101, "symmetry": "T2g", "kinetic_energy_and_motion": "Sb 100%; stretches Sb–Sb"}, {"frequency_cm-1": 108, "symmetry": "T2g", "kinetic_energy_and_motion": "Sb 98%; stretches Sb–Sb"}, {"frequency_cm-1": 137, "symmetry": "T2g", "kinetic_energy_and_motion": "Sb 98%; stretches Sb–Sb"}, {"frequency_cm-1": 162, "symmetry": "Eg", "kinetic_energy_and_motion": "Sb 99%; stretches Sb–Sb and Mo–Sb"}, {"frequency_cm-1": 167, "symmetry": "A1g", "kinetic_energy_and_motion": "Sb 98%; stretches Sb–Sb"}, {"frequency_cm-1": 219, "symmetry": "T2g", "kinetic_energy_and_motion": "Mo 96%; stretches Mo–Sb"}, {"frequency_cm-1": 233, "symmetry": "A1g", "kinetic_energy_and_motion": "Mo 98%; stretches Mo–Sb"}, {"frequency_cm-1": 238, "symmetry": "Eg", "kinetic_energy_and_motion": "Mo 75%, Sb 25%; stretches Mo–Sb"}], "optical_modes_by_where_symmetry_allows_them": {"Raman": "2A1g + 3Eg + 4T2g", "infrared": "5T1u", "neither Raman nor infrared": "A2g + A2u + Eu + 3T1g + 3T2u"}}, "structure": {"cell": {"a": 9.62}, "sites": [["Mo", "12e", 0.342, 0, 0], ["Sb", "12d", 0.25, 0, 0.5], ["Sb", "16f", 0.1607, 0.1607, 0.1607]], "relaxed_in": "r²SCAN", "starting_structure": "a calculated one from the Materials Project"}, "ground_state": {"method": "r²SCAN", "program": "dft", "energy_above_hull_meV_per_atom": 1, "magnetic_order": "none"}, "notes_on_the_results": {"notes": ["In r²SCAN the crystal has no gap, so any laser would be in resonance.", "A separate calculation of its harmonic spectrum, by frozen waves, found no imaginary mode at its own wavevectors."]}, "run_times": {"this_property": ["r²SCAN DFPT Γ-point phonons with their ground state (20 atoms, 6×6×6 k-mesh): 34 min on 16 vCPUs (AMD EPYC)."]}}